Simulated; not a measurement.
{"formula": "Dy3Ni19B10", "space_group": "C2/m", "property": "orbital make-up of the electronic states", "method": {"name": "r²SCAN, with Löwdin's projections of the states", "program": "our DFT code", "known_error": "In our tests on 61 crystals, our DFT code and VASP agreed within 0.05 eV on a centre and 1 point on a share nine times in ten, but another choice of orbitals often changes a share by 10 to 60% of itself, and typically moves a centre by 0.1 eV, or by 0.3 for an early metal's d and 0.7 for a metal's p."}, "notes": ["Our DFT code projects the states on free atoms' orbitals, made orthogonal by Löwdin's method, and our own script averages over energy, so counts and shares are approximate.", "A shell's centre is the mean energy of the middle 80% of its filled states, over all its element's atoms, and its marks are the means around their 10% and 90% points. Its count includes its share of the bonds, so a formally empty shell has one too.", "Energies are from the Fermi level, and states are counted down to −12 eV, or −17 for Dy 5d and B 2p. A shell may have gaps between its marks, so its centre is a mean and needn't be a level. Weight in a distant band can pull a mark far out, and the centre too.", "Densities of states are of both spins, and are converged to about 5%, except beside narrow peaks and in dips. Those at the Fermi level are averaged over about 0.1 eV, so beside a steep edge they take in its tail.", "The rest of the states lies in shells that aren't named, such as most elements' outer s, or in no orbital, as between the atoms. Most metals' empty p shells aren't projected on, so their neighbours' counts and shares take in part of that weight.", "The d shell of Dy is wide enough to take in part of the neighbours' states, so its weight in the filled states and at the Fermi level can be too high.", "The remaining notes are on the crystal's structure and ground state.", "Dy is calculated as trivalent, with its 4f electrons held in the core, so their moment and levels are left out. Its PAW file is pslibrary's, regenerated with an added f projector that was set by agreement with VASP."], "structure": {"cell": {"a": 13.05, "b": 8.656, "c": 5.723, "beta": 91.45}, "sites": [["Dy", "2a", 0, 0, 0], ["Dy", "4i", 0.3741, 0, 0.6122], ["Ni", "2c", 0, 0, 0.5], ["Ni", "4i", 0.1624, 0, 0.7023], ["Ni", "4i", 0.1834, 0, 0.2702], ["Ni", "4i", 0.3781, 0, 0.1252], ["Ni", "8j", 0.0298, 0.2584, 0.6988], ["Ni", "8j", 0.1278, 0.2498, 0.074], ["Ni", "8j", 0.2184, 0.2636, 0.6984], ["B", "4g", 0, 0.3826, 0], ["B", "8j", 0.118, 0.182, 0.4302], ["B", "8j", 0.2457, 0.104, 0.9742]], "relaxed_in": "r²SCAN", "starting_structure": "a calculated one from the Materials Project"}, "values": {"filled_shells": {"Dy 5d": {"electrons_per_atom": 2.3, "centre_eV": -3.55, "lower_mark_eV": -8.1, "upper_mark_eV": -1.0}, "Ni 3d": {"electrons_per_atom": 8.8, "centre_eV": -2.46, "lower_mark_eV": -4.6, "upper_mark_eV": -0.9}, "B 2p": {"electrons_per_atom": 2.8, "centre_eV": -4.64, "lower_mark_eV": -7.8, "upper_mark_eV": -1.4}}, "states_at_the_fermi_level_per_eV_per_atom": 0.52, "mean_states_per_eV_per_atom_in_ranges_from_the_fermi_level": {"−1.5 to 0 eV": 1.0, "−0.3 to 0 eV": 0.47, "0 to 0.3 eV": 0.48, "0 to 1.5 eV": 0.4}, "shares_at_the_fermi_level_percent": {"Ni 3d": 69, "B 2p": 17, "Dy 5d": 6, "the rest": 8}, "states_at_the_fermi_level_per_eV_per_atom_of_its_element": {"Dy 5d": 0.32, "Ni 3d": 0.6, "B 2p": 0.28}}, "ground_state": {"method": "r²SCAN", "program": "our DFT code", "energy_above_hull_meV_per_atom": 7, "magnetic_order_without_4f_moments": "none"}, "notes_on_the_results": {"notes": ["Within 1.5 eV of the Fermi level the density of states, per eV and atom and averaged over about 0.1 eV, is highest (2.13) at the lower end of that range. Within 1.5 eV of the Fermi level it is lowest (0.33) at +0.75 eV."]}, "run_times": {"this_property": ["Our DFT code, r²SCAN single point with density of states (32 atoms, 150 k-points, 972-point k-mesh for the density of states): 6.3 min on 16 vCPUs (AMD EPYC)."]}}